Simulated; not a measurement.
{"fragment": "Ir(C2H4)2(acac)", "formula": "IrC9H15O2", "covered_by": "Si*, 12 in the cell, or 7.4 a nm²", "abbreviations": {"acac": "acetylacetonate, C5H7O2"}, "face": "Ir(111)", "about": "Part of a network of reactions for the thermal atomic layer deposition of Ir on itself. The slab was cut from the crystal at rev-vdW-DF2's lattice (a = 3.859 Å), and is 11.1 Å thick, with its lowest 67% of atoms held. In rev-vdW-DF2's tests of this slab with Cl, CO and an adatom, a finer k-mesh than the energies' moved an energy of adsorption by up to 0.02 eV (1.0%), a wider cell (where the site was the same) by 0.05 eV (2.3%), and more held layers by 0.06 eV (2.9%), where the percentages are of those energies' mean size.", "method": "Plane-wave PAW DFT in our DFT code. rev-vdW-DF2 made the structures and vibrations, from starts that learned potentials proposed, and r²SCAN+rVV10, optB88-vdW and RPBE are single points on those structures. optB88-vdW is close kin to rev-vdW-DF2, so their agreement shows little. RPBE has no dispersion, so it binds large fragments too weakly, to the slab and to each other. A star marks what is adsorbed. Energies are electronic, with no zero-point energy unless they say so. PET-MAD ran with D3 dispersion. The slab is Ir150, with its lowest 100 atoms held, in a cell of 1.61 nm² by 30 Å, with a dipole correction. Its k-mesh is 2×2 shifted for structures and 3×3 shifted for energies, which are extrapolated from a Gaussian smearing of 0.2 eV. Each energy had a search for lower electronic states. rev-vdW-DF2's also tested for a magnet, and the other methods have spin only where it found one. In a bond or a structure the slab's atoms are marked (s) and the layer's (l), and z is from the slab's highest atom under the layer alone. Atoms count as bonded within 1.22 times the sum of their covalent radii plus 0.1 Å, and hollows of different stacking aren't told apart. Wavenumbers are with the slab held still, so by the reduced mass the stretch of a bond to one of its atoms is too low, by up to about half where that atom is much the lighter. The layer is held still too, so the stretch of a heavy atom's bond to one of its light atoms can be several times too low. The layer serves as the surface. Its atoms stay near their places in the lowest arrangement found in which all touch the slab, and none of the slab's moves by over about 1.8 Å. Each energy is taken against that layer alone. Whatever the equation names is added to the whole layer. Whether such a layer would form, or last at a process's temperature, isn't tested here.", "the_layer_alone_in_rev-vdW-DF2": {"copies_by_their_bonds": {"Si to 3 Ir": 12}, "contacts_of_bonding_length_between_copies": {"Si–Si": 10}}, "known_errors": ["Against 9 binding energies of H, O and small molecules on Ru, Rh and Ir, derived from measurements, the mean absolute error was 0.33 eV (29% of the mean size) in rev-vdW-DF2, 0.49 (43%) in r²SCAN+rVV10, 0.33 (29%) in optB88-vdW and 0.29 (25%) in RPBE. In rev-vdW-DF2, all of them were too strong. RPBE's error is mostly that of NH₃ and two alkanes, which it binds too weakly or not at all. In rev-vdW-DF2, 7 differences between them of over 0.2 eV (0.61 on average) were 25% off, and 100% had the right sign. So rev-vdW-DF2 missed our pass mark (0.2 eV and 25%, with differences under 50% off and 85% right in sign). Trends between faces are barely tested. No measured case had a halogen, a precursor or a large ligand, or was on Mo or a compound.", "In all 26 whole reactions that were checked against tabulated enthalpies (of metal halides, carbonyls and RuO₄), all four methods put the way from the gaseous precursor to the film too far uphill, by a mean 1.6 to 1.9 eV a molecule (47% to 57% of the mean size). Their spread doesn't show this error, and how it's shared among the steps is unknown.", "That check is of clean faces. Among spectators only two values were checked, water's binding among O on Ru and CO's barrier to burning among O on Rh (with 0.44 of a layer, against the measured 0.5), and the mean absolute error was 0.18 eV (20% of the mean size) in rev-vdW-DF2, 0.33 (37%) in r²SCAN+rVV10, 0.18 (21%) in optB88-vdW and 0.27 (30%) in RPBE. These are too few for a pass.", "A lower arrangement may exist. A fragment that is no step's reactant has seldom had such a start.", "Of 161 random states and tops on covered faces, a search twice as long from another seed found one lower by over 0.1 eV for 29 (18%), by 1.12 eV at most, and only a higher one for 25. It found one for 1 of the 2 that had none.", "In 14 random cases with no spin in the narrower cells, VASP's r²SCAN+rVV10 gave the saddles' heights over their two ends within 0.008 eV of this program's on average (1.0% of their mean size), and 0.04 eV at worst."], "search": "The learned potential PET-MAD relaxed 112 starts, and then 96 changes to the lowest. The starts brought the free molecule down onto the layer, and as that could bond its centre to the surface, 72 more were docked. Another learned potential relaxed the lowest again, with more starts. DFT relaxed 4 of the proposed structures. The given state is from one that was taken from the path of a step.", "reaction": "Ir(C2H4)2(acac)(g) → Ir(C2H4)2(acac)*", "its_energy_eV": {"covered": {"rev-vdW-DF2": -3.14, "r²SCAN+rVV10": -3.87, "optB88-vdW": -3.2, "RPBE": -1.16, "range": "2.71 eV, 95% of their mean size (0.73 eV without RPBE)", "signs": "agree"}}, "in_rev-vdW-DF2": {"bonded": "Ir to 2 Si; C to 1 Si; O to 1 Si", "bonds_to_the_slab_Å": {"Ir1–Si(l)": [2.32, 2.37], "C22–Si(l)": [1.97], "O27–Si(l)": [1.66]}, "own_bonds_Å": {"Ir1–C2": 2.14, "Ir1–C5": 2.2, "C2–C5": 1.42, "Ir1–C8": 2.27, "Ir1–C11": 2.27, "C8–C11": 1.39, "C14–C18": 1.5, "Ir1–O19": 2.06, "C18–O19": 1.33, "C18–C20": 1.36, "C20–C22": 1.48, "C22–C23": 1.52, "C22–O27": 1.49}, "bader_charge_e": -2.03, "bader_charges_e": {"Ir1": -0.11, "C2": -0.09, "C5": -0.12, "C8": -0.1, "C11": -0.11, "C14": 0.01, "C18": 0.6, "O19": -1.08, "C20": -0.05, "C22": -0.16, "C23": 0.02, "O27": -1.28}, "work_function_eV": {"the_layer_alone": 5.2, "with_it": 4.37}, "structure_Å": "Ir1 0.00 0.00 3.60; C2 -1.88 -0.70 4.35; H3 -2.74 -0.44 3.73; H4 -1.95 -0.36 5.39; C5 -1.11 -1.85 4.03; H6 -0.60 -2.41 4.81; H7 -1.41 -2.45 3.17; C8 1.82 -0.96 4.57; H9 2.67 -0.39 4.17; H10 1.82 -2.03 4.38; C11 1.03 -0.41 5.58; H12 0.39 -1.04 6.21; H13 1.30 0.57 6.00; C14 0.24 2.95 5.20; H15 -0.51 3.47 4.57; H16 -0.27 2.08 5.64; H17 0.55 3.64 6.00; C18 1.40 2.55 4.33; O19 1.17 1.67 3.36; C20 2.62 3.15 4.43; H21 2.76 3.93 5.18; C22 3.72 2.97 3.46; C23 4.97 3.74 3.87; H24 5.32 3.36 4.84; H25 4.76 4.81 3.96; H26 5.78 3.60 3.13; O27 4.13 1.55 3.26; Si(l) 0.42 -1.26 1.69; Si(l) -1.06 1.04 1.75; Si(l) 3.15 3.56 1.66; Si(l) 4.45 1.08 1.70"}, "notes": ["So that value says nothing of the layer's effect, and isn't given."], "run_times": ["a search for a fragment's layers with the learned potential PET-MAD (179 atoms): 1,794 s on 16 vCPUs (AMD EPYC).", "anneals by molecular dynamics, and relaxations with a learned potential, and not DFT (162 atoms): 103 s on one shared H100.", "relaxations with a learned potential, and not DFT, 2 runs (162 to 189 atoms): 1 to 54 s each on one shared H100.", "rev-vdW-DF2 relaxation of a slab in our DFT code, 8 runs (162 to 189 atoms): 174 to 1,288 s each on 16 vCPUs (AMD EPYC, Intel Xeon).", "a run of our DFT code that needed more memory, 3 runs (162 to 189 atoms): 248 to 461 s each on 16 vCPUs (AMD EPYC, Intel Xeon).", "rev-vdW-DF2 single point on a slab in our DFT code, with a search for lower electronic states, 3 runs (162 to 189 atoms): 625 to 1,292 s each on 32 vCPUs (AMD EPYC, Intel Xeon).", "a search for a fragment's poses with the learned potential PET-MAD (189 atoms): 3,696 s on 16 vCPUs (AMD EPYC).", "r²SCAN+rVV10 single point on a slab in our DFT code, with a search for lower electronic states, 2 runs (162 to 189 atoms): 712 to 1,451 s each on 16 vCPUs (AMD EPYC, Intel Xeon).", "optB88-vdW single point on a slab in our DFT code, with a search for lower electronic states, 2 runs (162 to 189 atoms): 249 to 253 s each on 16 vCPUs (AMD EPYC).", "RPBE single point on a slab in our DFT code, with a search for lower electronic states, 2 runs (162 to 189 atoms): 132 to 241 s each on 16 vCPUs (AMD EPYC).", "rev-vdW-DF2 single point on a slab in our DFT code, with a search for lower electronic states (162 atoms): 105 s on 16 vCPUs (AMD EPYC).", "rev-vdW-DF2 force constants of an adsorbate by finite differences in our DFT code, 5 runs (189 atoms): 1,934 to 4,290 s each on 16 vCPUs (AMD EPYC, Intel Xeon)."]}